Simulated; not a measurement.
{"formula": "ZnAlPS", "space_group": "R3m", "property": "Bader charges", "method": {"name": "r²SCAN, with Bader's analysis of the density", "program": "our DFT code", "known_error": "In our tests on over 100 crystals, our DFT code's and VASP's mean charges of an element differed by 0.01 e in the median, and by about 0.3 e at most, in perchlorates, where our DFT code's match a calculation with all the electrons."}, "notes": ["A Bader charge is not an oxidation state: in a salt it's usually smaller, and in an alloy it also counts how the atoms share the space.", "Our own script averages the atoms' charges, and gives any maximum of the density on a bond between two like atoms of a non-metal or metalloid to those atoms.", "The remaining notes are on the crystal's structure and ground state.", "The gap in r²SCAN is typically 20 to 30% too narrow, by our tests."], "values": {"mean_charges_e": {"Zn": 0.88, "Al": 2.23, "P": -1.91, "S": -1.19}, "mean_basin_volumes_Å3": {"Zn": 13.8, "Al": 5.9, "P": 32.9, "S": 27.5}}, "structure": {"cell": {"a": 3.847, "c": 18.768}, "sites": [["Zn", "3a", 0, 0, 0], ["Al", "3a", 0, 0, 0.4977], ["P", "3a", 0, 0, 0.1243], ["S", "3a", 0, 0, 0.6207]], "relaxed_in": "r²SCAN", "starting_structure": "a calculated one, made by putting other elements into a structure from the Materials Project or the Crystallography Open Database and relaxing it with the learned potential PET-OMat"}, "ground_state": {"method": "r²SCAN", "program": "our DFT code", "energy_above_hull_meV_per_atom": 0, "magnetic_order": "none"}, "run_times": {"this_property": ["Our DFT code, r²SCAN single point with Bader charges (4 atoms, 500 k-points): 8 s on 4 vCPUs (Intel Xeon)."]}}